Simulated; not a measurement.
{"formula": "Sc2CuAu3", "space_group": "P4mm", "property": "surface energy and work function", "of": {"face": "(1 0 0)", "terminations": ["ScCuAu, with ScAu2 at 1.74 Å beneath it as cut", "ScAu2, with ScCuAu at 1.74 Å beneath it as cut"]}, "method": {"name": "r²SCAN on a slab", "program": "dft", "known_error": "In our r²SCAN tests, work functions were 0.2 eV too low on average and up to 0.7 (37 faces of 16 crystals), and five elements' mean surface energies within 21% of measurement; compounds' are untested."}, "notes": ["The surface stress is rough: in our test on one face of a metal, it went from 0.8 to 1.9 N/m with the mesh and the thickness.", "The slab's two sides differ, so its energy and stress are their means, and any pair of numbers is in the order of the terminations.", "The slab is bare and stoichiometric. A learned potential (PET-OMat) chose its cut and starting positions, from which r²SCAN relaxed it, with its middle held. A reconstruction may have been missed, and no other thickness was tried.", "The values leave out spin–orbit coupling."], "structure": {"cell": {"a": 3.489, "c": 8.633}, "sites": [["Sc", "1a", 0, 0, 0], ["Sc", "1b", 0.5, 0.5, 0.4942], ["Cu", "1a", 0, 0, 0.3269], ["Au", "1a", 0, 0, 0.647], ["Au", "1b", 0.5, 0.5, 0.1747], ["Au", "1b", 0.5, 0.5, 0.8363]], "relaxed_in": "r²SCAN", "starting_structure": "a calculated one from the Open Quantum Materials Database", "slab": {"atoms": 24, "thickness_A": 14.0, "surface_cell": {"a": 3.49, "b": 8.63, "gamma": 90.0}}}, "values": {"mean_surface_energy_J_per_m2": 1.74, "work_function_eV": [3.73, 3.87], "mean_tensile_surface_stress_averaged_over_directions_N_per_m": 0.7, "outer_atoms_move_out_from_slab_middle_A": [{"Sc": -0.12, "Cu": -0.19, "Au": 0.01}, {"Sc": -0.07, "Au": {"least": -0.17, "greatest": -0.01}}]}, "ground_state": {"method": "r²SCAN", "program": "dft", "energy_above_hull_meV_per_atom": 2, "magnetic_order": "none"}, "notes_on_the_results": {"notes": ["The cut breaks 19.9 Sc–Au (2.80 to 2.89 Å), 6.6 Au–Au (2.96 Å), 6.6 Cu–Au (2.79 Å), 6.6 Sc–Cu (2.86 Å) and 6.6 Sc–Sc (3.49 Å) bonds per nm², for the two new faces together.", "Another cut of this face gives 1.68 J/m².", "Another cut of this face gives 1.69 J/m²."]}, "run_times": {"this_property": ["The learned potential PET-OMat, first guess at the structure, which DFT may not use (6 atoms): 9 s on 4 vCPUs (AMD EPYC).", "The learned potential PET-OMat, screening and relaxations of candidate slabs, 3 runs (at most 112 atoms): from 21 s (1 face) to 2.1 min (14 faces) on 16 vCPUs, summing to 3.2 min.", "r²SCAN relaxation in a fixed cell, 5 runs (cell with vacuum, 4 steps): from 17 s (12 atoms, 121 k-points) to 3.3 min (48 atoms, 30 k-points) on 16 vCPUs (Intel Xeon), summing to 7.2 min.", "r²SCAN single point, 5 runs: from 55 s (30 atoms, 77 k-points, cell with vacuum) to 3.6 min (48 atoms, 56 k-points, cell with vacuum) on 16 vCPUs (Intel Xeon), summing to 10 min.", "r²SCAN single point, 4 runs: from 72 s (12 atoms, 256 k-points, cell with vacuum) to 2.0 min (6 atoms, 2,079 k-points) on 4 vCPUs (Intel Xeon), summing to 5.9 min.", "Together these used 5.9 vCPU-hours.", "These runs were for 5 cuts of its faces together."]}}